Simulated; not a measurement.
{"formula": "Te6O11Cl2", "space_group": "Cmcm", "property": "orbital make-up of the electronic states", "method": {"name": "r²SCAN+rVV10, with Löwdin's projections of the states", "program": "our DFT code", "known_error": "In our tests on 61 crystals, our DFT code and VASP agreed within 0.05 eV on a centre and 1 point on a share nine times in ten, but another choice of orbitals often changes a share by 10 to 60% of itself, and typically moves a centre by 0.1 eV, or by 0.3 for an early metal's d and 0.7 for a metal's p."}, "notes": ["Our DFT code projects the states on free atoms' orbitals, made orthogonal by Löwdin's method, and our own script averages over energy, so counts and shares are approximate.", "A shell's centre is the mean energy of the middle 80% of its filled states, over all its element's atoms, and its marks are the means around their 10% and 90% points. Its count includes its share of the bonds, so a formally empty shell has one too.", "What a shell has below the lowest energy that is counted, as in the 2s bands of N, O and F, is left out, so its count can be short.", "Energies are from the valence-band top, and states are counted down to −12 eV, or −17 for Te 5s. A shell may have gaps between its marks, so its centre is a mean and needn't be a level. Weight in a distant band can pull a mark far out, and the centre too.", "The shares of the highest filled and the lowest empty state are means over any states that are degenerate with them. Those within 0.3 eV can differ, since a flatter band nearby can outweigh that state.", "The rest of the states lies in shells that aren't named, such as most elements' outer s, or in no orbital, as between the atoms.", "These states are calculated without spin–orbit coupling, which would split Te 5p.", "The remaining notes are on the crystal's structure and ground state.", "The gap in r²SCAN+rVV10 is typically 20 to 30% too narrow, by our tests.", "With spin–orbit coupling a gap in r²SCAN+rVV10 is usually too narrow, so it needn't be nearer the real one than the gap without."], "caution": "The crystal's structure or ground state is in some doubt; see the notes after the results.", "structure": {"cell": {"a": 11.728, "b": 6.833, "c": 15.199}, "sites": [["Te", "8f", 0, 0.0804, 0.139], ["Te", "16h", 0.1573, 0.3679, 0.5882], ["Cl", "8g", 0.1649, 0.3038, 0.25], ["O", "4c", 0, 0.9371, 0.25], ["O", "8f", 0, 0.4214, 0.6152], ["O", "16h", 0.1203, 0.0765, 0.5936], ["O", "16h", 0.1517, 0.3351, 0.0366]], "relaxed_in": "r²SCAN+rVV10", "starting_structure": "a calculated one from the Materials Project"}, "values": {"filled_shells": {"Te 5s": {"electrons_per_atom": 1.5, "centre_eV": -8.25, "lower_mark_eV": -11.8, "upper_mark_eV": -0.8}, "Te 5p": {"electrons_per_atom": 1.8, "centre_eV": -4.51, "lower_mark_eV": -7.0, "upper_mark_eV": -1.2}, "Cl 3p": {"electrons_per_atom": 5.6, "centre_eV": -1.16, "lower_mark_eV": -3.1, "upper_mark_eV": -0.3}, "O 2p": {"electrons_per_atom": 5.0, "centre_eV": -3.02, "lower_mark_eV": -7.2, "upper_mark_eV": -1.0}}, "shares_within_0.3_eV_of_the_valence_band_top_percent": {"O 2p": 38, "Cl 3p": 37, "Te 5s": 14, "Te 5p": 9, "the rest": 2}, "shares_within_0.3_eV_of_the_conduction_band_bottom_percent": {"Te 5p": 70, "O 2p": 8, "Cl 3p": 3, "Te 5s": 1, "the rest": 18}, "shares_of_the_highest_filled_state_percent": {"Cl 3p": 41, "O 2p": 30, "Te 5s": 17, "Te 5p": 9, "the rest": 2}, "shares_of_the_lowest_empty_state_percent": {"Te 5p": 65, "O 2p": 9, "Te 5s": 2, "Cl 3p": 2, "the rest": 22}}, "ground_state": {"method": "r²SCAN+rVV10", "program": "our DFT code", "energy_above_hull_meV_per_atom": 0, "magnetic_order": "none"}, "notes_on_the_results": {"notes": ["The remaining notes are on the crystal's structure and ground state.", "The ground state's band edges weren't searched for again with spin–orbit coupling, so its gap with that may be too wide."]}, "run_times": {"this_property": ["Our DFT code, r²SCAN+rVV10 single point with density of states (38 atoms, 75 k-points, 400-point k-mesh for the density of states): 69 s on 16 vCPUs (AMD EPYC)."]}}